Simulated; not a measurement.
{"formula": "AgCl", "space_group": "Fm-3m", "property": "relaxed structure and ground state", "method": {"name": "PBEsol", "program": "VASP 6.6.1", "in_general": "The crystal is relaxed with density functional theory in VASP, a plane-wave PAW code, using PBEsol, a GGA functional, with spin. DFT starts from a learned potential's guess (PET-MAD or PET-OMat) where that lies near the starting structure, and from the starting structure too where the guess goes far. A few collinear magnetic orders are tried wherever a moment survives, and the relaxation keeps the starting symmetry unless such an order lowers it. All this is at 0 K, for perfectly ordered crystals, without zero-point energy, spin–orbit coupling, a Hubbard U or long-range dispersion forces. VASP gives the energies, forces and stresses, and our own optimiser moves the atoms and the cell, with the stress corrected for the finite cutoff."}, "structure": {"cell": {"a": 5.45}, "sites": [["Ag", "4a", 0, 0, 0], ["Cl", "4b", 0.5, 0.5, 0.5]], "relaxed_in": "PBEsol", "starting_structure": "a measured one from the Crystallography Open Database", "before_relaxation": {"space_group": "Fm-3m", "cell": {"a": 5.546}, "sites": [["Ag", "4a", 0, 0, 0], ["Cl", "4b", 0.5, 0.5, 0.5]]}}, "values": {"volume_Å3_per_atom": 20.24, "density_g_per_cm3": 5.88, "formation_energy_eV_per_atom": -0.418, "band_gap_eV": 0.72, "least_direct_gap_eV": 3.02, "magnetic_order": "none"}, "measured": ["Measured at an unlisted temperature: a = 5.546 Å (Hull and Keen, Physical Review B, 1999; COD 9011666). The relaxed volume is 5.1% smaller."], "notes_on_the_results": {"notes": ["Relaxed AgCl: space group Fm-3m, 2 atoms in the primitive cell, 20.24 Å³ per atom, 5.88 g/cm³", "Neighbours: Ag has 6 Cl at 2.73 Å [AgCl₆ octahedron]. Cl has 6 Ag at 2.73 Å. The shortest Ag–Ag distance is 3.85 Å.", "Formation energy: −0.418 eV per atom, from fcc Ag (space group Fm-3m) and Cl₂ molecules.", "Magnetism: no moments. No lower state came from starting with parallel or opposed spins.", "Band gap (PBEsol): 0.72 eV, indirect, from L to Γ. The least direct gap is 3.02 eV, at a point near k = (0.11, 0.11, 0). Here k is in the reciprocal axes of the conventional cell."]}, "run_times": {"this_calculation": ["VASP, PBEsol single point, 5 runs: from 8 s (2 atoms, 8×8×8 k-mesh) to 16 s (4 atoms, 108 k-points, spin-polarised, light settings) on 16 vCPUs (AMD EPYC), summing to 53 s.", "The learned potential PET-OMat, finite-difference Hessian to precondition DFT's relaxation (2 atoms): 8 s on 4 vCPUs (AMD EPYC).", "VASP, PBEsol relaxation (2 atoms, 6×6×6 k-mesh, 4 steps): 24 s on 16 vCPUs (AMD EPYC).", "VASP, PBEsol single point with band energies (2 atoms, 8×8×8 k-mesh, bands at 131 k-points): 15 s on 16 vCPUs (AMD EPYC).", "Together these used 25 vCPU-minutes."]}}